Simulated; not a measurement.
{"material": "Cu(001) on GaN(11−20) (wurtzite structure)", "family": "metal films on covalent crystals", "design": {"metal": "Cu(001)", "substrate": "GaN(11-20)"}, "interface": "Cu(001) on GaN(11−20) (wurtzite structure)", "metal_structure": "fcc", "model": "A clean film on a clean face, at 0 K. It is strained to a common cell with at least six of its atoms to a layer, and never to a smaller one or a multiple of that, even where the two lattices match, so it usually meets the face at many different sites. The work of adhesion is the work to part them, or twice the metal's surface energy if that is less. The contact angle follows from it by the Young–Dupré equation.", "method": "r²SCAN+rVV10 with PAW at 450 eV, in the DFT code. The learned potential PET-MAD searched for the face's reconstruction and the film's placing, and DFT relaxed the lowest that it found, with the ceramic's lower half held and the film's outer layers rigid. There is no dipole correction. Each material's crystal and surface energy, and an insulator's band edges, were calculated once beforehand, and aren't among this design's timed runs.", "check_against_measurements": {"summary": "This method failed its check. The work of adhesion was compared with published wetting, mostly read at second hand. Nearly all is of liquid drops, whose works were divided by 0.78, the median ratio of the liquids' measured tensions to the calculated surface energies. On 27 pairs, changes were 0.65 J/m² off, where 0.45 was allowed and predicting none gives 0.61, and the values were 0.7 J/m² too high on average, perhaps because the measured faces were oxidised. Changes of metal on one crystal were 0.44 off, against 0.70, and changes of crystal 0.92, against 0.36. The angle was not scored, and the height and the barrier are unchecked. Only six of the listed crystals were compared, and no film of Sb, Bi or a compound.", "properties": {}}, "work_of_adhesion_J_per_m2": 1.87, "work_to_part_J_per_m2": 1.87, "work_to_part_before_sides_relax_J_per_m2": 2.49, "work_to_part_by_PET_MAD_J_per_m2": 1.46, "given_back_as_sides_relax_J_per_m2": {"film": 0.2, "ceramic": 0.42}, "contact_angle_degrees": 94, "metal_surface_energy_J_per_m2": 2.02, "ceramic_surface_energy_mean_of_both_faces_J_per_m2": 2.18, "first_layer_above_highest_ceramic_atom_angstrom": 1.9, "first_layer_to_nearest_ceramic_atom": {"Cu–Ga": {"least_angstrom": 2.38, "mean_angstrom": 2.56, "film_atoms": 9, "film_atoms_near_the_least": 7, "near_means_within_angstrom": 0.35}, "Cu–N": {"least_angstrom": 2.03, "mean_angstrom": 2.49, "film_atoms": 9, "film_atoms_near_the_least": 5, "near_means_within_angstrom": 0.35}}, "in_the_top_angstrom_of_a_cell_of_the_bare_face": "2 N and 2 Ga", "area_angstrom2": 56.9, "film_principal_strains": [0.03, -0.0316], "angle_as_laid_between_film_shortest_in_plane_bond_and_face_shortest_repeat_degrees": 46.8, "k_mesh": [4, 4, 1], "electron_barrier_with_HSE06_edges_eV": 1.33, "ceramic_HSE06_gap_on_its_mesh_eV": 3.25, "barrier_range_over_the_middle_atoms_eV": 0.12, "barrier_definition": "The bulk's HSE06 conduction edge, lined up on the electrostatic potential at the slab's middle atoms, less the slab's r²SCAN+rVV10 Fermi level. The range is the span of those atoms' line-ups. That span is between single sites of a thin, relaxed slab, and isn't the mean's error. In 173 test designs the innermost atoms alone moved the mean by at most about 0.25 eV.", "bulk_HSE06_and_r2SCAN_edges_seconds_on_16_CPUs": 12, "structure_relaxed_by_PET_MAD": {"cell_angstrom": [[-5.501, 5.173, 0.0], [-5.501, -5.173, 0.0], [0.0, 0.0, 26.35]], "elements": ["Ga", "Ga", "Ga", "Ga", "N", "N", "N", "N", "Ga", "Ga", "N", "N", "Ga", "Ga", "N", "N", "Ga", "Ga", "Ga", "Ga", "N", "N", "N", "N", "Ga", "Ga", "Ga", "Ga", "N", "N", "N", "N", "Ga", "Ga", "Ga", "Ga", "N", "N", "N", "N", "Ga", "Ga", "N", "N", "Ga", "Ga", "N", "N", "Cu", "Cu", "Cu", "Cu", "Cu", "Cu", "Cu", "Cu", "Cu", "Cu", "Cu", "Cu", "Cu", "Cu", "Cu", "Cu", "Cu", "Cu", "Cu", "Cu", "Cu", "Cu", "Cu", "Cu", "Cu", "Cu", "Cu", "Cu", "Cu", "Cu", "Cu", "Cu", "Cu", "Cu", "Cu", "Cu"], "positions_angstrom": [[-8.991, -0.123, 5.707], [-3.49, -0.123, 5.707], [-7.513, -2.71, 5.707], [-7.513, 2.463, 5.707], [-3.68, 3.239, 5.5], [-3.68, -1.934, 5.5], [-1.822, 0.653, 5.5], [-7.324, 0.653, 5.5], [-4.595, 2.587, 7.051], [-4.595, -2.586, 7.051], [-4.59, 0.642, 7.08], [-10.091, 0.642, 7.08], [-6.408, 0.001, 7.051], [-0.906, 0.001, 7.051], [-6.413, -1.944, 7.08], [-6.413, 3.228, 7.08], [-9.169, -0.008, 8.689], [-3.668, -0.008, 8.689], [-7.335, -2.595, 8.689], [-7.335, 2.578, 8.689], [-3.668, 3.215, 8.689], [-3.668, -1.957, 8.689], [-1.834, 0.629, 8.689], [-7.335, 0.629, 8.689], [-6.416, -0.005, 10.267], [-0.916, -0.014, 10.263], [-4.592, 2.572, 10.258], [-4.577, -2.592, 10.275], [-6.41, -1.955, 10.273], [-6.429, 3.208, 10.298], [-4.579, 0.621, 10.286], [-10.086, 0.631, 10.287], [-9.172, 0.003, 11.886], [-3.665, -0.019, 11.894], [-7.324, -2.591, 11.862], [-7.335, 2.578, 11.925], [-3.637, 3.236, 11.832], [-3.668, -1.968, 11.909], [-1.841, 0.635, 11.867], [-7.351, 0.64, 11.875], [-4.557, 2.578, 13.347], [-4.623, -2.622, 13.455], [-4.593, 0.661, 13.428], [-10.078, 0.589, 13.517], [-6.411, -0.004, 13.407], [-0.893, -0.034, 13.378], [-6.437, -1.945, 13.448], [-6.376, 3.236, 13.474], [-13.013, -0.599, 15.52], [-11.14, 1.106, 15.512], [-14.715, -2.38, 15.678], [-11.28, -2.322, 15.439], [-9.304, -0.564, 15.152], [-12.928, -4.162, 15.527], [-14.798, 1.074, 15.258], [-12.977, 2.829, 15.151], [-16.541, -0.702, 15.585], [-14.763, -0.574, 17.295], [-12.999, 1.185, 17.169], [-11.108, 2.776, 17.307], [-12.928, -2.379, 17.319], [-11.136, -0.634, 17.261], [-9.27, 0.988, 17.27], [-11.089, -4.061, 17.247], [-9.307, -2.308, 17.048], [-7.452, -0.722, 17.208], [-12.943, -0.642, 19.069], [-11.109, 1.082, 19.069], [-14.777, -2.366, 19.069], [-11.109, -2.366, 19.069], [-9.275, -0.642, 19.069], [-12.943, -4.091, 19.069], [-14.777, 1.082, 19.069], [-12.943, 2.806, 19.069], [-16.61, -0.642, 19.069], [-14.777, -0.642, 20.85], [-12.943, 1.082, 20.85], [-11.109, 2.806, 20.85], [-12.943, -2.366, 20.85], [-11.109, -0.642, 20.85], [-9.275, 1.082, 20.85], [-11.109, -4.091, 20.85], [-9.275, -2.366, 20.85], [-7.442, -0.642, 20.85]]}, "structure_relaxed_by_DFT": {"cell_angstrom": [[-5.501, 5.173, 0.0], [-5.501, -5.173, 0.0], [0.0, 0.0, 26.35]], "elements": ["Ga", "Ga", "Ga", "Ga", "N", "N", "N", "N", "Ga", "Ga", "N", "N", "Ga", "Ga", "N", "N", "Ga", "Ga", "Ga", "Ga", "N", "N", "N", "N", "Ga", "Ga", "Ga", "Ga", "N", "N", "N", "N", "Ga", "Ga", "Ga", "Ga", "N", "N", "N", "N", "Ga", "Ga", "N", "N", "Ga", "Ga", "N", "N", "Cu", "Cu", "Cu", "Cu", "Cu", "Cu", "Cu", "Cu", "Cu", "Cu", "Cu", "Cu", "Cu", "Cu", "Cu", "Cu", "Cu", "Cu", "Cu", "Cu", "Cu", "Cu", "Cu", "Cu", "Cu", "Cu", "Cu", "Cu", "Cu", "Cu", "Cu", "Cu", "Cu", "Cu", "Cu", "Cu"], "positions_angstrom": [[-8.991, -0.123, 5.707], [-3.49, -0.123, 5.707], [-7.513, -2.71, 5.707], [-7.513, 2.463, 5.707], [-3.68, 3.239, 5.5], [-3.68, -1.934, 5.5], [-1.822, 0.653, 5.5], [-7.324, 0.653, 5.5], [-4.595, 2.587, 7.051], [-4.595, -2.586, 7.051], [-4.59, 0.642, 7.08], [-10.091, 0.642, 7.08], [-6.408, 0.001, 7.051], [-0.906, 0.001, 7.051], [-6.413, -1.944, 7.08], [-6.413, 3.228, 7.08], [-9.169, -0.008, 8.689], [-3.668, -0.008, 8.689], [-7.335, -2.595, 8.689], [-7.335, 2.578, 8.689], [-3.668, 3.215, 8.689], [-3.668, -1.957, 8.689], [-1.834, 0.629, 8.689], [-7.335, 0.629, 8.689], [-6.414, -0.006, 10.271], [-0.913, -0.016, 10.265], [-4.589, 2.57, 10.263], [-4.573, -2.592, 10.279], [-6.401, -1.952, 10.251], [-6.421, 3.211, 10.276], [-4.58, 0.623, 10.27], [-10.088, 0.635, 10.271], [-9.17, 0.008, 11.874], [-3.661, -0.02, 11.885], [-7.311, -2.589, 11.847], [-7.324, 2.576, 11.909], [-3.62, 3.245, 11.8], [-3.655, -1.965, 11.886], [-1.838, 0.639, 11.843], [-7.351, 0.644, 11.852], [-4.501, 2.606, 13.359], [-4.601, -2.61, 13.46], [-4.596, 0.685, 13.378], [-10.084, 0.589, 13.482], [-6.422, 0.023, 13.417], [-0.907, -0.032, 13.382], [-6.414, -1.931, 13.396], [-6.339, 3.236, 13.408], [-13.034, -0.574, 15.5], [-11.151, 1.137, 15.474], [-14.71, -2.366, 15.649], [-11.351, -2.33, 15.367], [-9.333, -0.572, 15.101], [-12.958, -4.169, 15.48], [-14.817, 1.047, 15.217], [-12.992, 2.841, 15.084], [-16.557, -0.716, 15.558], [-14.782, -0.576, 17.252], [-13.012, 1.195, 17.125], [-11.117, 2.782, 17.262], [-12.939, -2.375, 17.267], [-11.145, -0.631, 17.191], [-9.286, 0.996, 17.217], [-11.112, -4.06, 17.184], [-9.334, -2.309, 16.981], [-7.475, -0.72, 17.158], [-12.956, -0.639, 18.991], [-11.123, 1.086, 18.991], [-14.79, -2.363, 18.991], [-11.123, -2.363, 18.991], [-9.289, -0.639, 18.991], [-12.956, -4.087, 18.991], [-14.79, 1.086, 18.991], [-12.956, 2.81, 18.991], [-16.624, -0.639, 18.991], [-14.79, -0.639, 20.771], [-12.957, 1.086, 20.771], [-11.123, 2.81, 20.771], [-12.957, -2.363, 20.771], [-11.123, -0.639, 20.771], [-9.289, 1.086, 20.771], [-11.123, -4.087, 20.771], [-9.289, -2.363, 20.771], [-7.455, -0.639, 20.771]]}, "run_times": ["search of a film's placings with PET-MAD (84 atoms): 51 s on 16 vCPUs (AMD EPYC).", "r²SCAN+rVV10 relaxation of a slab, 5 runs (36 to 84 atoms): 30 to 463 s each on 16 vCPUs (AMD EPYC, Intel Xeon).", "r²SCAN+rVV10 levels of a slab (84 atoms): 72 s on 16 vCPUs (AMD EPYC)."]}